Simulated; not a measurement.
{"formula": "Sr2Ca6Mn7TiO24", "space_group": "P1", "property": "effective masses", "method": {"name": "r²SCAN+U without spin–orbit coupling or phonons, as the bare bands' conductivity masses, averaged over each edge's carriers at 300 K", "program": "The DFT code and BoltzTraP2 26.3.1"}, "notes": ["A carrier's mass is the harmonic mean over directions.", "The distance to the next band is the least at one k-point, among the states within 0.1 eV of the edge.", "A density-of-states mass is that of one band with both spins which would hold as many carriers.", "The moments are held in their order, which a real crystal may have lost at 300 K. Another order, even of nearly the same energy, can halve or double a heavy mass.", "The calculated cell is nearly 4 copies of a smaller one. That folds the bands, so the next band can be the same one, brought from another wavevector.", "These masses can depend strongly on the U, and with the same U two codes differed by a quarter in one of our tests. Real carriers in such a crystal may hop as small polarons, which are left out.", "The remaining notes are on the crystal's structure and ground state.", "In our tests on oxides, the gap in r²SCAN with a U missed measured ones by 0.5 eV on average, and was about as often too wide as too narrow.", "r²SCAN+U can choose the wrong magnetic order, or give one to a crystal that really has none."], "caution": "Some of these results are doubtful; see the notes after them.", "structure": {"cell": {"a": 7.51, "b": 7.512, "c": 7.523, "alpha": 90.04, "beta": 90.04, "gamma": 90.05}, "sites": [["Sr", "1a", 0, 0, 0], ["Sr", "1a", 0.4973, 0.9791, 0.9815], ["Ca", "1a", 0.0003, 0.512, 0.4998], ["Ca", "1a", 0.0036, 0.0033, 0.501], ["Ca", "1a", 0.4952, 0.4809, 0.9721], ["Ca", "1a", 0.4983, 0.4732, 0.4763], ["Ca", "1a", 0.4996, 0.9783, 0.473], ["Ca", "1a", 0.9982, 0.5028, 0.0107], ["Mn", "1a", 0.249, 0.2431, 0.2417], ["Mn", "1a", 0.2493, 0.2441, 0.7361], ["Mn", "1a", 0.2489, 0.7385, 0.243], ["Mn", "1a", 0.2488, 0.7396, 0.7371], ["Mn", "1a", 0.7487, 0.2428, 0.2413], ["Mn", "1a", 0.7487, 0.7385, 0.2429], ["Mn", "1a", 0.7489, 0.74, 0.7367], ["Ti", "1a", 0.7494, 0.2437, 0.736], ["O", "1a", 0.0035, 0.2663, 0.6992], ["O", "1a", 0.2117, 0.7705, 0.4902], ["O", "1a", 0.2157, 0.2755, 0.989], ["O", "1a", 0.2203, 0.9914, 0.7596], ["O", "1a", 0.2215, 0.4904, 0.276], ["O", "1a", 0.273, 0.9903, 0.2193], ["O", "1a", 0.2792, 0.7078, 0.991], ["O", "1a", 0.2824, 0.4928, 0.7045], ["O", "1a", 0.2894, 0.2111, 0.4882], ["O", "1a", 0.4948, 0.2269, 0.7698], ["O", "1a", 0.4984, 0.2753, 0.2067], ["O", "1a", 0.4989, 0.7176, 0.28], ["O", "1a", 0.4988, 0.7735, 0.7049], ["O", "1a", 0.7121, 0.2114, 0.4841], ["O", "1a", 0.7173, 0.7031, 0.991], ["O", "1a", 0.72, 0.4967, 0.7032], ["O", "1a", 0.7247, 0.9899, 0.2152], ["O", "1a", 0.7745, 0.9877, 0.7617], ["O", "1a", 0.7761, 0.4908, 0.2794], ["O", "1a", 0.7793, 0.2741, 0.9931], ["O", "1a", 0.7886, 0.7757, 0.4901], ["O", "1a", 0.9995, 0.2152, 0.2751], ["O", "1a", 0.9993, 0.7531, 0.2095], ["O", "1a", 0.9996, 0.7015, 0.7701]], "relaxed_in": "r²SCAN+U (U = 1.7 eV on Mn and 1.4 eV on Ti)", "starting_structure": "a calculated one from the Materials Project"}, "values": {"electron_mass_mₑ": 0.63, "electron_masses_by_direction_mₑ": {"at 6° from [101]": 0.42, "at 6° from [10−1]": 0.43, "along b": 16}, "electron_density_of_states_mass_mₑ": 0.69, "effective_density_of_conduction_states_at_300_K_per_cm3": 1.4e+19, "distance_to_the_next_conduction_band_of_its_spin_eV": 0.31, "distance_to_the_conduction_bottom_of_the_other_spin_eV": 0.43, "hole_mass_mₑ": 4.0, "hole_masses_by_direction_mₑ": {"at 6° from b": 2.7, "at 6° from the normal to the bc plane": 3.1, "at 2° from the normal to the ab plane": 24}, "hole_density_of_states_mass_mₑ": 4.2, "effective_density_of_valence_states_at_300_K_per_cm3": 2.1e+20, "distance_to_the_next_valence_band_of_its_spin_eV": 0.01, "distance_to_the_valence_top_of_the_other_spin_eV": 0.04}, "ground_state": {"method": "r²SCAN+U", "program": "dft", "energy_above_hull_meV_per_atom": 27, "magnetic_order": "ferrimagnetic"}, "notes_on_the_results": {"notes": ["The gap of these bands, 0.93 eV, is well under HSE06's, 1.83, but HSE06 can overstate the gaps of such compounds, so either may be the nearer.", "The remaining notes are on the crystal's structure and ground state.", "The crystal's relaxation began in space group Amm2 with 40 atoms in the primitive cell, and didn't keep that symmetry."], "on_the_method": {"known_error": "We have no test on magnets or on bands as narrow as its holes', whose masses depend strongly on the functional and the U, and whose real carriers often hop as small polarons."}}, "run_times": {"this_property": ["r²SCAN+U single point with band energies, 7 runs (40 atoms, 96 k-points, spin-polarised): from 3.7 min to 9.5 min (both of those: bands at 160 k-points) on 16 vCPUs, summing to 48 min.", "BoltzTraP2, band interpolation and Boltzmann transport (40 atoms, 30 bands, 594 irreducible k-points): 13 s on 4 vCPUs (AMD EPYC).", "Together these used 13 vCPU-hours."]}}